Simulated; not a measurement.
{"material": "amorphous Tb₀.₈La₀.₂O₁.₅ on GaN", "family": "amorphous insulators on GaN and silicon carbide", "design": {"channel": "GaN", "host": "Tb", "guest": "La", "share": 0.2, "nitrogen": 0}, "what": "one periodic stack of amorphous Tb₀.₈La₀.₂O₁.₅ and GaN(0001), with two interfaces", "formula": "Ga120La8Tb32H18N120O69", "method": "Quenched from the melt with the learned potential PET-MAD, and partly relaxed in r²SCAN (our DFT code) with the channel's inner planes held. The barriers use this stack's line-up, HSE06 edges for the channel, and dielectric-dependent PBE0 edges for the vibrating glass. The channel is two mirrored halves, whose backs are capped with hydrogen and face each other across a gap.", "check_against_measurements": {"summary": "Barriers for holes were compared with 18 photoemission values from three groups, mostly of simple oxides on GaN. A change of insulator within one group's values was 0.63 eV off, against 1.03 eV for predicting no change, but among the metal oxides alone it was hardly better than predicting no change. Barriers for electrons failed the same check (1.6 eV off, no better than no change), and oxynitrides, the interface's own dipole and the other properties are unchecked.", "properties": {"barrier for holes": {"bar": "missed, with an error in a change of 0.63 eV, where 0.5 was allowed and predicting no change gives 1.03", "least_change_taken_as_resolved": "0.65 eV"}}, "failed": {"barrier for electrons": "an error in a change of 1.63 eV, against a bar of 0.50 and 1.60 for predicting no change"}}, "known_limit": "Against 12 measured cases on GaN and SiC, ten of this method's conduction edges were within about 0.8 eV, as often high as low. MgO's was about 3 eV too low, and that of an oxide of Al and Ti 1.5 eV too high. So a change in the barrier for electrons between insulators was no better than predicting none. Where our DFT code holds a lanthanide's 4f shell in the core, it uses pslibrary's PAW files with an added f projector. That projector was set by agreement with VASP, so a repeat in VASP isn't wholly independent.", "caveats": ["The learned potential treated Tb as Y. DFT has Tb with its 4f shell in the core, so the edges leave out any 4f levels.", "By our own rule, a cell is partly crystallised if its cations' strongest Bragg peak is over half a perfect crystal's. Glassy ones have 0.15 to 0.4 of it, and some lie between.", "The hybrid's gaps of these glasses can miss those of real films by about 2 eV either way. Silica's is 9.9 eV against a measured 8.9 (Afanas'ev and Stesmans, 2000), and MgO's barriers on GaN are 2.3 eV for holes and 0.1 for electrons, against a measured 1.2 and 2.8 (Supardan and colleagues, 2019)."], "quench_ps": 13.8, "partly_crystallised": false, "strongest_bragg_peak_of_the_cations": 0.382, "barriers_ev": {"electrons": 1.68, "holes": 0.496}, "r2scan_gap_at_one_k_point_ev": 2.137, "largest_force_left_ev_angstrom": 0.238, "structure_from_learned_potential": {"lattice_angstrom": [[9.567, 5.524, 0.0], [-9.567, 5.524, 0.0], [0.0, 0.0, 46.748]], "sites_fractional": [["Ga", 0.9978, 0.4938, 0.5993], ["Ga", 0.1752, 0.8393, 0.5986], ["Ga", 0.9969, 0.0023, 0.6017], ["Ga", 0.1733, 0.3358, 0.6014], ["Ga", 0.3334, 0.6729, 0.6007], ["Ga", 0.3401, 0.1733, 0.6029], ["Ga", 0.5066, 0.5037, 0.6015], ["Ga", 0.6672, 0.8329, 0.5918], ["Ga", 0.5079, 0.0107, 0.6], ["Ga", 0.6711, 0.3409, 0.601], ["Ga", 0.8509, 0.6727, 0.6003], ["Ga", 0.8326, 0.1683, 0.6016], ["N", 0.1654, 0.6657, 0.5863], ["N", 0.341, 0.0081, 0.5862], ["N", 0.1685, 0.1671, 0.588], ["N", 0.3393, 0.5065, 0.5877], ["N", 0.5016, 0.8376, 0.5862], ["N", 0.5023, 0.3375, 0.587], ["N", 0.6763, 0.6692, 0.587], ["N", 0.8331, 0.0025, 0.5863], ["N", 0.6733, 0.1753, 0.5862], ["N", 0.8369, 0.5022, 0.5854], ["N", 0.008, 0.8431, 0.5862], ["N", 0.0033, 0.3291, 0.5867], ["Ga", 0.1659, 0.6661, 0.5446], ["Ga", 0.3344, 0.0021, 0.5447], ["Ga", 0.1676, 0.1668, 0.5457], ["Ga", 0.3339, 0.5004, 0.5454], ["Ga", 0.4979, 0.8339, 0.5437], ["Ga", 0.4999, 0.3329, 0.5452], ["Ga", 0.6677, 0.6642, 0.5441], ["Ga", 0.836, 0.0029, 0.5439], ["Ga", 0.668, 0.1685, 0.5448], ["Ga", 0.8334, 0.4996, 0.5443], ["Ga", 0.001, 0.8349, 0.5447], ["Ga", 0.0007, 0.3326, 0.545], ["N", 0.0, 0.5, 0.5309], ["N", 0.1667, 0.8333, 0.5309], ["N", 0.0, 0.0, 0.5309], ["N", 0.1667, 0.3333, 0.5309], ["N", 0.3333, 0.6667, 0.5309], ["N", 0.3333, 0.1667, 0.5309], ["N", 0.5, 0.5, 0.5309], ["N", 0.6667, 0.8333, 0.5309], ["N", 0.5, 0.0, 0.5309], ["N", 0.6667, 0.3333, 0.5309], ["N", 0.8333, 0.6667, 0.5309], ["N", 0.8333, 0.1667, 0.5309], ["Ga", 0.0, 0.5, 0.4891], ["Ga", 0.1667, 0.8333, 0.4891], ["Ga", 0.0, 0.0, 0.4891], ["Ga", 0.1667, 0.3333, 0.4891], ["Ga", 0.3333, 0.6667, 0.4891], ["Ga", 0.3333, 0.1667, 0.4891], ["Ga", 0.5, 0.5, 0.4891], ["Ga", 0.6667, 0.8333, 0.4891], ["Ga", 0.5, 0.0, 0.4891], ["Ga", 0.6667, 0.3333, 0.4891], ["Ga", 0.8333, 0.6667, 0.4891], ["Ga", 0.8333, 0.1667, 0.4891], ["N", 0.1667, 0.6667, 0.4754], ["N", 0.3333, 1.0, 0.4754], ["N", 0.1667, 0.1667, 0.4754], ["N", 0.3333, 0.5, 0.4754], ["N", 0.5, 0.8333, 0.4754], ["N", 0.5, 0.3333, 0.4754], ["N", 0.6667, 0.6667, 0.4754], ["N", 0.8333, 1.0, 0.4754], ["N", 0.6667, 0.1667, 0.4754], ["N", 0.8333, 0.5, 0.4754], ["N", 0.0, 0.8333, 0.4754], ["N", 1.0, 0.3333, 0.4754], ["Ga", 0.1667, 0.6667, 0.4335], ["Ga", 0.3333, 1.0, 0.4335], ["Ga", 0.1667, 0.1667, 0.4335], ["Ga", 0.3333, 0.5, 0.4335], ["Ga", 0.5, 0.8333, 0.4335], ["Ga", 0.5, 0.3333, 0.4335], ["Ga", 0.6667, 0.6667, 0.4335], ["Ga", 0.8333, 1.0, 0.4335], ["Ga", 0.6667, 0.1667, 0.4335], ["Ga", 0.8333, 0.5, 0.4335], ["Ga", 0.0, 0.8333, 0.4335], ["Ga", 1.0, 0.3333, 0.4335], ["N", 0.0, 0.5, 0.4198], ["N", 0.1667, 0.8333, 0.4198], ["N", 0.0, 0.0, 0.4198], ["N", 0.1667, 0.3333, 0.4198], ["N", 0.3333, 0.6667, 0.4198], ["N", 0.3333, 0.1667, 0.4198], ["N", 0.5, 0.5, 0.4198], ["N", 0.6667, 0.8333, 0.4198], ["N", 0.5, 0.0, 0.4198], ["N", 0.6667, 0.3333, 0.4198], ["N", 0.8333, 0.6667, 0.4198], ["N", 0.8333, 0.1667, 0.4198], ["Ga", 0.0, 0.5, 0.378], ["Ga", 0.1667, 0.8333, 0.378], ["Ga", 0.0, 0.0, 0.378], ["Ga", 0.1667, 0.3333, 0.378], ["Ga", 0.3333, 0.6667, 0.378], ["Ga", 0.3333, 0.1667, 0.378], ["Ga", 0.5, 0.5, 0.378], ["Ga", 0.6667, 0.8333, 0.378], ["Ga", 0.5, 0.0, 0.378], ["Ga", 0.6667, 0.3333, 0.378], ["Ga", 0.8333, 0.6667, 0.378], ["Ga", 0.8333, 0.1667, 0.378], ["N", 0.1667, 0.6667, 0.3643], ["N", 0.3333, 1.0, 0.3643], ["N", 0.1667, 0.1667, 0.3643], ["N", 0.3333, 0.5, 0.3643], ["N", 0.5, 0.8333, 0.3643], ["N", 0.5, 0.3333, 0.3643], ["N", 0.6667, 0.6667, 0.3643], ["N", 0.8333, 1.0, 0.3643], ["N", 0.6667, 0.1667, 0.3643], ["N", 0.8333, 0.5, 0.3643], ["N", 0.0, 0.8333, 0.3643], ["N", 1.0, 0.3333, 0.3643], ["H", 0.3333, 1.0, 0.3424], ["H", 0.1667, 0.1667, 0.3424], ["H", 0.3333, 0.5, 0.3424], ["H", 0.5, 0.8333, 0.3424], ["H", 0.6667, 0.6667, 0.3424], ["H", 0.6667, 0.1667, 0.3424], ["H", 0.8333, 0.5, 0.3424], ["H", 0.0, 0.8333, 0.3424], ["H", 1.0, 0.3333, 0.3424], ["Ga", 0.9917, 0.4893, 0.0013], ["Ga", 0.1655, 0.8346, 0.0011], ["Ga", 0.9965, 0.9927, 0.9974], ["Ga", 0.1675, 0.3309, 0.9963], ["Ga", 0.3233, 0.6625, 0.9956], ["Ga", 0.3309, 0.1674, 0.9997], ["Ga", 0.5031, 0.5061, 0.9976], ["Ga", 0.6609, 0.8338, 0.9977], ["Ga", 0.497, 0.9978, 0.0093], ["Ga", 0.665, 0.3281, 0.0018], ["Ga", 0.8383, 0.661, 0.9994], ["Ga", 0.8355, 0.1634, 0.0091], ["N", 0.161, 0.662, 0.0129], ["N", 0.3329, 0.0023, 0.015], ["N", 0.161, 0.1624, 0.0125], ["N", 0.3335, 0.5022, 0.0116], ["N", 0.4919, 0.827, 0.0131], ["N", 0.499, 0.3355, 0.013], ["N", 0.671, 0.6709, 0.0119], ["N", 0.8309, 0.994, 0.0134], ["N", 0.6671, 0.1617, 0.0164], ["N", 0.8285, 0.4933, 0.0152], ["N", 0.9983, 0.8314, 0.0143], ["N", 0.0028, 0.3293, 0.0148], ["Ga", 0.167, 0.6663, 0.0549], ["Ga", 0.3307, 0.0006, 0.057], ["Ga", 0.1651, 0.1664, 0.0544], ["Ga", 0.3336, 0.5003, 0.0539], ["Ga", 0.4987, 0.8291, 0.0559], ["Ga", 0.4992, 0.3344, 0.055], ["Ga", 0.6673, 0.6663, 0.0543], ["Ga", 0.8335, 0.9962, 0.0561], ["Ga", 0.6671, 0.168, 0.0584], ["Ga", 0.8333, 0.5003, 0.0562], ["Ga", 0.9992, 0.833, 0.0555], ["Ga", 0.0036, 0.3354, 0.0566], ["N", 0.0, 0.5, 0.0692], ["N", 0.1667, 0.8333, 0.0692], ["N", 0.0, 0.0, 0.0692], ["N", 0.1667, 0.3333, 0.0692], ["N", 0.3333, 0.6667, 0.0692], ["N", 0.3333, 0.1667, 0.0692], ["N", 0.5, 0.5, 0.0692], ["N", 0.6667, 0.8333, 0.0692], ["N", 0.5, 0.0, 0.0692], ["N", 0.6667, 0.3333, 0.0692], ["N", 0.8333, 0.6667, 0.0692], ["N", 0.8333, 0.1667, 0.0692], ["Ga", 0.0, 0.5, 0.1111], ["Ga", 0.1667, 0.8333, 0.1111], ["Ga", 0.0, 0.0, 0.1111], ["Ga", 0.1667, 0.3333, 0.1111], ["Ga", 0.3333, 0.6667, 0.1111], ["Ga", 0.3333, 0.1667, 0.1111], ["Ga", 0.5, 0.5, 0.1111], ["Ga", 0.6667, 0.8333, 0.1111], ["Ga", 0.5, 0.0, 0.1111], ["Ga", 0.6667, 0.3333, 0.1111], ["Ga", 0.8333, 0.6667, 0.1111], ["Ga", 0.8333, 0.1667, 0.1111], ["N", 0.1667, 0.6667, 0.1248], ["N", 0.3333, 1.0, 0.1248], ["N", 0.1667, 0.1667, 0.1248], ["N", 0.3333, 0.5, 0.1248], ["N", 0.5, 0.8333, 0.1248], ["N", 0.5, 0.3333, 0.1248], ["N", 0.6667, 0.6667, 0.1248], ["N", 0.8333, 1.0, 0.1248], ["N", 0.6667, 0.1667, 0.1248], ["N", 0.8333, 0.5, 0.1248], ["N", 0.0, 0.8333, 0.1248], ["N", 1.0, 0.3333, 0.1248], ["Ga", 0.1667, 0.6667, 0.1667], ["Ga", 0.3333, 1.0, 0.1667], ["Ga", 0.1667, 0.1667, 0.1667], ["Ga", 0.3333, 0.5, 0.1667], ["Ga", 0.5, 0.8333, 0.1667], ["Ga", 0.5, 0.3333, 0.1667], ["Ga", 0.6667, 0.6667, 0.1667], ["Ga", 0.8333, 1.0, 0.1667], ["Ga", 0.6667, 0.1667, 0.1667], ["Ga", 0.8333, 0.5, 0.1667], ["Ga", 0.0, 0.8333, 0.1667], ["Ga", 1.0, 0.3333, 0.1667], ["N", 0.0, 0.5, 0.1804], ["N", 0.1667, 0.8333, 0.1804], ["N", 0.0, 0.0, 0.1804], ["N", 0.1667, 0.3333, 0.1804], ["N", 0.3333, 0.6667, 0.1804], ["N", 0.3333, 0.1667, 0.1804], ["N", 0.5, 0.5, 0.1804], ["N", 0.6667, 0.8333, 0.1804], ["N", 0.5, 0.0, 0.1804], ["N", 0.6667, 0.3333, 0.1804], ["N", 0.8333, 0.6667, 0.1804], ["N", 0.8333, 0.1667, 0.1804], ["Ga", 0.0, 0.5, 0.2222], ["Ga", 0.1667, 0.8333, 0.2222], ["Ga", 0.0, 0.0, 0.2222], ["Ga", 0.1667, 0.3333, 0.2222], ["Ga", 0.3333, 0.6667, 0.2222], ["Ga", 0.3333, 0.1667, 0.2222], ["Ga", 0.5, 0.5, 0.2222], ["Ga", 0.6667, 0.8333, 0.2222], ["Ga", 0.5, 0.0, 0.2222], ["Ga", 0.6667, 0.3333, 0.2222], ["Ga", 0.8333, 0.6667, 0.2222], ["Ga", 0.8333, 0.1667, 0.2222], ["N", 0.1667, 0.6667, 0.2359], ["N", 0.3333, 1.0, 0.2359], ["N", 0.1667, 0.1667, 0.2359], ["N", 0.3333, 0.5, 0.2359], ["N", 0.5, 0.8333, 0.2359], ["N", 0.5, 0.3333, 0.2359], ["N", 0.6667, 0.6667, 0.2359], ["N", 0.8333, 1.0, 0.2359], ["N", 0.6667, 0.1667, 0.2359], ["N", 0.8333, 0.5, 0.2359], ["N", 0.0, 0.8333, 0.2359], ["N", 1.0, 0.3333, 0.2359], ["H", 0.3333, 1.0, 0.2577], ["H", 0.1667, 0.1667, 0.2577], ["H", 0.3333, 0.5, 0.2577], ["H", 0.5, 0.8333, 0.2577], ["H", 0.6667, 0.6667, 0.2577], ["H", 0.6667, 0.1667, 0.2577], ["H", 0.8333, 0.5, 0.2577], ["H", 0.0, 0.8333, 0.2577], ["H", 1.0, 0.3333, 0.2577], ["O", 0.2261, 0.4727, 0.8869], ["O", 0.8315, 0.1204, 0.8567], ["Tb", 0.677, 0.6355, 0.839], ["La", 0.8422, 0.8178, 0.7813], ["Tb", 0.811, 0.5003, 0.7341], ["Tb", 0.0108, 0.3201, 0.6651], ["O", 0.679, 0.9243, 0.7715], ["O", 0.085, 0.5956, 0.7521], ["Tb", 0.3454, 0.6646, 0.8599], ["La", 0.3471, 0.3268, 0.861], ["Tb", 0.7908, 0.9742, 0.6733], ["O", 0.7497, 0.7612, 0.6831], ["O", 0.3102, 0.6778, 0.9558], ["O", 0.1163, 0.0524, 0.8837], ["O", 0.1904, 0.349, 0.6413], ["O", 0.3234, 0.8788, 0.7883], ["O", 0.3955, 0.1228, 0.8573], ["O", 0.1595, 0.5182, 0.6871], ["O", 0.6028, 0.6427, 0.7938], ["Tb", 0.8383, 0.1341, 0.7432], ["Tb", 0.0267, 0.0395, 0.838], ["O", 0.0601, 0.8861, 0.7521], ["O", 0.6749, 0.3616, 0.6398], ["La", 0.1014, 0.3693, 0.7971], ["La", 0.9077, 0.585, 0.8736], ["Tb", 0.0657, 0.6523, 0.663], ["O", 0.5343, 0.0309, 0.6385], ["O", 0.6455, 0.8541, 0.9594], ["O", 0.8047, 0.8776, 0.8317], ["O", 0.9649, 0.4523, 0.9633], ["O", 0.3626, 0.9832, 0.9117], ["O", 0.6858, 0.4378, 0.8492], ["Tb", 0.2172, 0.9281, 0.8746], ["Tb", 0.0716, 0.6528, 0.9408], ["Tb", 0.486, 0.8957, 0.9316], ["O", 0.9696, 0.994, 0.6415], ["O", 0.4272, 0.5242, 0.7062], ["O", 0.8269, 0.1943, 0.6975], ["Tb", 0.225, 0.5106, 0.7321], ["La", 0.7737, 0.759, 0.9353], ["O", 0.1786, 0.8522, 0.9626], ["O", 0.8626, 0.6461, 0.9607], ["O", 0.4862, 0.7665, 0.899], ["O", 0.3815, 0.277, 0.8097], ["O", 0.9963, 0.0772, 0.7895], ["Tb", 0.396, 0.8888, 0.6685], ["Tb", 0.8055, 0.2943, 0.934], ["O", 0.9614, 0.4383, 0.8374], ["O", 0.7671, 0.6754, 0.7389], ["Tb", 0.014, 0.3343, 0.8698], ["O", 0.6494, 0.2704, 0.965], ["O", 0.6839, 0.0734, 0.9111], ["O", 0.4, 0.732, 0.7416], ["Tb", 0.9459, 0.8253, 0.7103], ["Tb", 0.6905, 0.9026, 0.8741], ["O", 0.8242, 0.1533, 0.6413], ["Tb", 0.7158, 0.5555, 0.665], ["O", 0.6553, 0.3823, 0.6998], ["O", 0.524, 0.5214, 0.9579], ["O", 0.9859, 0.4609, 0.6383], ["Tb", 0.772, 0.3873, 0.8094], ["Tb", 0.3214, 0.492, 0.9298], ["Tb", 0.1568, 0.0025, 0.659], ["O", 0.9608, 0.4531, 0.9035], ["Tb", 0.1648, 0.0079, 0.9339], ["O", 0.385, 0.3529, 0.9089], ["O", 0.3202, 0.4885, 0.7726], ["O", 0.1559, 0.9403, 0.8271], ["Tb", 0.4777, 0.4186, 0.7758], ["Tb", 0.5971, 0.7406, 0.7204], ["O", 0.8907, 0.6513, 0.8149], ["O", 0.7508, 0.7374, 0.8853], ["O", 0.0677, 0.2833, 0.7434], ["O", 0.0374, 0.7758, 0.9085], ["Tb", 0.4456, 0.7224, 0.789], ["O", 0.5711, 0.8667, 0.6874], ["O", 0.331, 0.1632, 0.9609], ["O", 0.85, 0.2492, 0.785], ["O", 0.5266, 0.5285, 0.6406], ["O", 0.909, 0.6185, 0.6948], ["O", 0.2519, 0.6142, 0.815], ["O", 0.1722, 0.3435, 0.9581], ["Tb", 0.5155, 0.3312, 0.9389], ["O", 0.2, 0.8488, 0.6376], ["O", 0.1265, 0.2715, 0.8394], ["O", 0.6757, 0.4079, 0.7707], ["O", 0.1802, 0.8395, 0.6926], ["La", 0.4086, 0.2584, 0.6989], ["O", 0.4635, 0.5584, 0.8491], ["Tb", 0.6626, 0.2069, 0.6692], ["Tb", 0.3855, 0.0849, 0.8112], ["La", 0.247, 0.8332, 0.7412], ["O", 0.6137, 0.1635, 0.8209], ["O", 0.335, 0.1741, 0.6425], ["Tb", 0.1237, 0.7231, 0.8128], ["O", 0.339, 0.6973, 0.64], ["O", 0.9754, 0.9623, 0.9584], ["O", 0.4649, 0.0859, 0.6931], ["O", 0.5424, 0.8655, 0.8384], ["O", 0.6752, 0.3479, 0.9085], ["O", 0.3519, 0.2337, 0.7463], ["O", 0.8964, 0.6734, 0.638], ["La", 0.6072, 0.1829, 0.8728], ["Tb", 0.7279, 0.0466, 0.812], ["O", 0.1457, 0.0808, 0.7009], ["Tb", 0.3577, 0.538, 0.6622], ["Tb", 0.1261, 0.1164, 0.7478], ["O", 0.1633, 0.7203, 0.8589], ["O", 0.8614, 0.9705, 0.7218]]}, "structure_after_r2scan": {"lattice_angstrom": [[9.567, 5.524, 0.0], [-9.567, 5.524, 0.0], [0.0, 0.0, 46.748]], "sites_fractional": [["Ga", 0.9946, 0.4906, 0.5991], ["Ga", 0.1716, 0.8356, 0.599], ["Ga", 0.9932, 0.9994, 0.6017], ["Ga", 0.1696, 0.3326, 0.6013], ["Ga", 0.331, 0.6696, 0.6006], ["Ga", 0.3365, 0.17, 0.6031], ["Ga", 0.5024, 0.5007, 0.6011], ["Ga", 0.6653, 0.8309, 0.5924], ["Ga", 0.504, 0.0068, 0.6003], ["Ga", 0.668, 0.3382, 0.6008], ["Ga", 0.8464, 0.6693, 0.6006], ["Ga", 0.8289, 0.1652, 0.6014], ["N", 0.1628, 0.663, 0.5863], ["N", 0.3375, 0.0047, 0.5864], ["N", 0.1656, 0.1643, 0.5879], ["N", 0.3356, 0.5033, 0.5873], ["N", 0.4994, 0.8353, 0.5862], ["N", 0.4988, 0.3344, 0.5869], ["N", 0.6732, 0.6668, 0.5869], ["N", 0.8307, 0.0004, 0.586], ["N", 0.6691, 0.1718, 0.5863], ["N", 0.8343, 0.5, 0.5853], ["N", 0.0047, 0.8397, 0.5864], ["N", 0.0003, 0.3263, 0.5864], ["Ga", 0.1656, 0.6659, 0.5447], ["Ga", 0.334, 0.0017, 0.5451], ["Ga", 0.1672, 0.1664, 0.5459], ["Ga", 0.3332, 0.5, 0.5454], ["Ga", 0.4978, 0.8338, 0.544], ["Ga", 0.4993, 0.3325, 0.5454], ["Ga", 0.6676, 0.6642, 0.5443], ["Ga", 0.8355, 0.0026, 0.544], ["Ga", 0.6674, 0.1681, 0.545], ["Ga", 0.8332, 0.4994, 0.5445], ["Ga", 0.0007, 0.8345, 0.545], ["Ga", 0.0004, 0.3322, 0.545], ["N", 0.0, 0.5, 0.5309], ["N", 0.1667, 0.8333, 0.5309], ["N", 0.0, 0.0, 0.5309], ["N", 0.1667, 0.3333, 0.5309], ["N", 0.3333, 0.6667, 0.5309], ["N", 0.3333, 0.1667, 0.5309], ["N", 0.5, 0.5, 0.5309], ["N", 0.6667, 0.8333, 0.5309], ["N", 0.5, 0.0, 0.5309], ["N", 0.6667, 0.3333, 0.5309], ["N", 0.8333, 0.6667, 0.5309], ["N", 0.8333, 0.1667, 0.5309], ["Ga", 0.0, 0.5, 0.4891], ["Ga", 0.1667, 0.8333, 0.4891], ["Ga", 0.0, 0.0, 0.4891], ["Ga", 0.1667, 0.3333, 0.4891], ["Ga", 0.3333, 0.6667, 0.4891], ["Ga", 0.3333, 0.1667, 0.4891], ["Ga", 0.5, 0.5, 0.4891], ["Ga", 0.6667, 0.8333, 0.4891], ["Ga", 0.5, 0.0, 0.4891], ["Ga", 0.6667, 0.3333, 0.4891], ["Ga", 0.8333, 0.6667, 0.4891], ["Ga", 0.8333, 0.1667, 0.4891], ["N", 0.1667, 0.6667, 0.4754], ["N", 0.3333, 1.0, 0.4754], ["N", 0.1667, 0.1667, 0.4754], ["N", 0.3333, 0.5, 0.4754], ["N", 0.5, 0.8333, 0.4754], ["N", 0.5, 0.3333, 0.4754], ["N", 0.6667, 0.6667, 0.4754], ["N", 0.8333, 1.0, 0.4754], ["N", 0.6667, 0.1667, 0.4754], ["N", 0.8333, 0.5, 0.4754], ["N", 0.0, 0.8333, 0.4754], ["N", 1.0, 0.3333, 0.4754], ["Ga", 0.1667, 0.6667, 0.4335], ["Ga", 0.3333, 1.0, 0.4335], ["Ga", 0.1667, 0.1667, 0.4335], ["Ga", 0.3333, 0.5, 0.4335], ["Ga", 0.5, 0.8333, 0.4335], ["Ga", 0.5, 0.3333, 0.4335], ["Ga", 0.6667, 0.6667, 0.4335], ["Ga", 0.8333, 1.0, 0.4335], ["Ga", 0.6667, 0.1667, 0.4335], ["Ga", 0.8333, 0.5, 0.4335], ["Ga", 0.0, 0.8333, 0.4335], ["Ga", 1.0, 0.3333, 0.4335], ["N", 0.0, 0.5, 0.4198], ["N", 0.1667, 0.8333, 0.4198], ["N", 0.0, 0.0, 0.4198], ["N", 0.1667, 0.3333, 0.4198], ["N", 0.3333, 0.6667, 0.4198], ["N", 0.3333, 0.1667, 0.4198], ["N", 0.5, 0.5, 0.4198], ["N", 0.6667, 0.8333, 0.4198], ["N", 0.5, 0.0, 0.4198], ["N", 0.6667, 0.3333, 0.4198], ["N", 0.8333, 0.6667, 0.4198], ["N", 0.8333, 0.1667, 0.4198], ["Ga", 0.0, 0.5, 0.378], ["Ga", 0.1667, 0.8333, 0.378], ["Ga", 0.0, 0.0, 0.378], ["Ga", 0.1667, 0.3333, 0.378], ["Ga", 0.3333, 0.6667, 0.378], ["Ga", 0.3333, 0.1667, 0.378], ["Ga", 0.5, 0.5, 0.378], ["Ga", 0.6667, 0.8333, 0.378], ["Ga", 0.5, 0.0, 0.378], ["Ga", 0.6667, 0.3333, 0.378], ["Ga", 0.8333, 0.6667, 0.378], ["Ga", 0.8333, 0.1667, 0.378], ["N", 0.1667, 0.6667, 0.3643], ["N", 0.3333, 1.0, 0.3643], ["N", 0.1667, 0.1667, 0.3643], ["N", 0.3333, 0.5, 0.3643], ["N", 0.5, 0.8333, 0.3643], ["N", 0.5, 0.3333, 0.3643], ["N", 0.6667, 0.6667, 0.3643], ["N", 0.8333, 1.0, 0.3643], ["N", 0.6667, 0.1667, 0.3643], ["N", 0.8333, 0.5, 0.3643], ["N", 0.0, 0.8333, 0.3643], ["N", 1.0, 0.3333, 0.3643], ["H", 0.3333, 1.0, 0.3424], ["H", 0.1667, 0.1667, 0.3424], ["H", 0.3333, 0.5, 0.3424], ["H", 0.5, 0.8333, 0.3424], ["H", 0.6667, 0.6667, 0.3424], ["H", 0.6667, 0.1667, 0.3424], ["H", 0.8333, 0.5, 0.3424], ["H", 0.0, 0.8333, 0.3424], ["H", 1.0, 0.3333, 0.3424], ["Ga", 0.9921, 0.491, 0.0009], ["Ga", 0.1666, 0.8375, 0.9995], ["Ga", 0.0013, 0.9973, 0.9971], ["Ga", 0.1666, 0.3303, 0.9971], ["Ga", 0.3225, 0.6626, 0.9957], ["Ga", 0.3363, 0.1715, 0.0009], ["Ga", 0.5008, 0.5076, 0.998], ["Ga", 0.6621, 0.8347, 0.9958], ["Ga", 0.4984, 0.9997, 0.0082], ["Ga", 0.6666, 0.3306, 0.0017], ["Ga", 0.8359, 0.6633, 0.999], ["Ga", 0.8362, 0.1645, 0.0083], ["N", 0.1611, 0.6646, 0.0126], ["N", 0.3338, 0.0028, 0.015], ["N", 0.1648, 0.1644, 0.0131], ["N", 0.3313, 0.5021, 0.0121], ["N", 0.4936, 0.8286, 0.0125], ["N", 0.5029, 0.3401, 0.0138], ["N", 0.6697, 0.6723, 0.0119], ["N", 0.8326, 0.9954, 0.0128], ["N", 0.6681, 0.1636, 0.0162], ["N", 0.8298, 0.4965, 0.015], ["N", 0.999, 0.8331, 0.0137], ["N", 0.0027, 0.3308, 0.0149], ["Ga", 0.1667, 0.6669, 0.0545], ["Ga", 0.3308, 0.0001, 0.0566], ["Ga", 0.1654, 0.1664, 0.0546], ["Ga", 0.3331, 0.5003, 0.054], ["Ga", 0.4989, 0.8293, 0.0553], ["Ga", 0.5001, 0.3354, 0.0552], ["Ga", 0.6673, 0.6669, 0.054], ["Ga", 0.8336, 0.9961, 0.0554], ["Ga", 0.667, 0.1679, 0.058], ["Ga", 0.8334, 0.5009, 0.0559], ["Ga", 0.9995, 0.8332, 0.0549], ["Ga", 0.0033, 0.3355, 0.0564], ["N", 0.0, 0.5, 0.0692], ["N", 0.1667, 0.8333, 0.0692], ["N", 0.0, 0.0, 0.0692], ["N", 0.1667, 0.3333, 0.0692], ["N", 0.3333, 0.6667, 0.0692], ["N", 0.3333, 0.1667, 0.0692], ["N", 0.5, 0.5, 0.0692], ["N", 0.6667, 0.8333, 0.0692], ["N", 0.5, 0.0, 0.0692], ["N", 0.6667, 0.3333, 0.0692], ["N", 0.8333, 0.6667, 0.0692], ["N", 0.8333, 0.1667, 0.0692], ["Ga", 0.0, 0.5, 0.1111], ["Ga", 0.1667, 0.8333, 0.1111], ["Ga", 0.0, 0.0, 0.1111], ["Ga", 0.1667, 0.3333, 0.1111], ["Ga", 0.3333, 0.6667, 0.1111], ["Ga", 0.3333, 0.1667, 0.1111], ["Ga", 0.5, 0.5, 0.1111], ["Ga", 0.6667, 0.8333, 0.1111], ["Ga", 0.5, 0.0, 0.1111], ["Ga", 0.6667, 0.3333, 0.1111], ["Ga", 0.8333, 0.6667, 0.1111], ["Ga", 0.8333, 0.1667, 0.1111], ["N", 0.1667, 0.6667, 0.1248], ["N", 0.3333, 1.0, 0.1248], ["N", 0.1667, 0.1667, 0.1248], ["N", 0.3333, 0.5, 0.1248], ["N", 0.5, 0.8333, 0.1248], ["N", 0.5, 0.3333, 0.1248], ["N", 0.6667, 0.6667, 0.1248], ["N", 0.8333, 1.0, 0.1248], ["N", 0.6667, 0.1667, 0.1248], ["N", 0.8333, 0.5, 0.1248], ["N", 0.0, 0.8333, 0.1248], ["N", 1.0, 0.3333, 0.1248], ["Ga", 0.1667, 0.6667, 0.1667], ["Ga", 0.3333, 1.0, 0.1667], ["Ga", 0.1667, 0.1667, 0.1667], ["Ga", 0.3333, 0.5, 0.1667], ["Ga", 0.5, 0.8333, 0.1667], ["Ga", 0.5, 0.3333, 0.1667], ["Ga", 0.6667, 0.6667, 0.1667], ["Ga", 0.8333, 1.0, 0.1667], ["Ga", 0.6667, 0.1667, 0.1667], ["Ga", 0.8333, 0.5, 0.1667], ["Ga", 0.0, 0.8333, 0.1667], ["Ga", 1.0, 0.3333, 0.1667], ["N", 0.0, 0.5, 0.1804], ["N", 0.1667, 0.8333, 0.1804], ["N", 0.0, 0.0, 0.1804], ["N", 0.1667, 0.3333, 0.1804], ["N", 0.3333, 0.6667, 0.1804], ["N", 0.3333, 0.1667, 0.1804], ["N", 0.5, 0.5, 0.1804], ["N", 0.6667, 0.8333, 0.1804], ["N", 0.5, 0.0, 0.1804], ["N", 0.6667, 0.3333, 0.1804], ["N", 0.8333, 0.6667, 0.1804], ["N", 0.8333, 0.1667, 0.1804], ["Ga", 0.0, 0.5, 0.2222], ["Ga", 0.1667, 0.8333, 0.2222], ["Ga", 0.0, 0.0, 0.2222], ["Ga", 0.1667, 0.3333, 0.2222], ["Ga", 0.3333, 0.6667, 0.2222], ["Ga", 0.3333, 0.1667, 0.2222], ["Ga", 0.5, 0.5, 0.2222], ["Ga", 0.6667, 0.8333, 0.2222], ["Ga", 0.5, 0.0, 0.2222], ["Ga", 0.6667, 0.3333, 0.2222], ["Ga", 0.8333, 0.6667, 0.2222], ["Ga", 0.8333, 0.1667, 0.2222], ["N", 0.1667, 0.6667, 0.2359], ["N", 0.3333, 1.0, 0.2359], ["N", 0.1667, 0.1667, 0.2359], ["N", 0.3333, 0.5, 0.2359], ["N", 0.5, 0.8333, 0.2359], ["N", 0.5, 0.3333, 0.2359], ["N", 0.6667, 0.6667, 0.2359], ["N", 0.8333, 1.0, 0.2359], ["N", 0.6667, 0.1667, 0.2359], ["N", 0.8333, 0.5, 0.2359], ["N", 0.0, 0.8333, 0.2359], ["N", 1.0, 0.3333, 0.2359], ["H", 0.3333, 1.0, 0.2577], ["H", 0.1667, 0.1667, 0.2577], ["H", 0.3333, 0.5, 0.2577], ["H", 0.5, 0.8333, 0.2577], ["H", 0.6667, 0.6667, 0.2577], ["H", 0.6667, 0.1667, 0.2577], ["H", 0.8333, 0.5, 0.2577], ["H", 0.0, 0.8333, 0.2577], ["H", 1.0, 0.3333, 0.2577], ["O", 0.2086, 0.4436, 0.8871], ["O", 0.8138, 0.0903, 0.8558], ["Tb", 0.6506, 0.6132, 0.8387], ["La", 0.8172, 0.7977, 0.7814], ["Tb", 0.7966, 0.4876, 0.7352], ["Tb", 0.9992, 0.3098, 0.665], ["O", 0.6518, 0.9014, 0.7699], ["O", 0.0529, 0.5742, 0.7509], ["Tb", 0.3106, 0.6394, 0.8599], ["La", 0.3195, 0.3075, 0.8616], ["Tb", 0.7759, 0.9646, 0.6739], ["O", 0.7335, 0.7507, 0.6832], ["O", 0.3059, 0.6697, 0.9561], ["O", 0.093, 0.045, 0.8848], ["O", 0.1821, 0.3437, 0.641], ["O", 0.2922, 0.8568, 0.7891], ["O", 0.3614, 0.0995, 0.8575], ["O", 0.1474, 0.5121, 0.6864], ["O", 0.5763, 0.6232, 0.7934], ["Tb", 0.8124, 0.119, 0.7428], ["Tb", 0.9934, 0.0229, 0.8383], ["O", 0.0379, 0.8718, 0.7529], ["O", 0.6686, 0.3564, 0.6393], ["La", 0.0707, 0.3495, 0.7969], ["La", 0.8722, 0.5486, 0.8751], ["Tb", 0.0499, 0.6419, 0.6635], ["O", 0.5215, 0.0198, 0.6389], ["O", 0.6523, 0.8604, 0.9577], ["O", 0.7737, 0.8533, 0.8304], ["O", 0.961, 0.4524, 0.9632], ["O", 0.3408, 0.9761, 0.9111], ["O", 0.6457, 0.4083, 0.8496], ["Tb", 0.179, 0.9048, 0.8756], ["Tb", 0.0595, 0.6532, 0.9404], ["Tb", 0.467, 0.8876, 0.9317], ["O", 0.9601, 0.9871, 0.6411], ["O", 0.411, 0.51, 0.7074], ["O", 0.81, 0.1799, 0.697], ["Tb", 0.2022, 0.4954, 0.732], ["La", 0.8127, 0.7919, 0.9312], ["O", 0.1836, 0.8587, 0.9611], ["O", 0.8564, 0.6499, 0.9603], ["O", 0.4515, 0.7567, 0.898], ["O", 0.3535, 0.2583, 0.8106], ["O", 0.9623, 0.0617, 0.7902], ["Tb", 0.381, 0.8772, 0.6695], ["Tb", 0.8006, 0.2846, 0.9337], ["O", 0.9225, 0.4055, 0.84], ["O", 0.7491, 0.6609, 0.7387], ["Tb", 0.9874, 0.3053, 0.8711], ["O", 0.6511, 0.2736, 0.9649], ["O", 0.6625, 0.066, 0.9105], ["O", 0.3743, 0.7155, 0.7419], ["Tb", 0.9304, 0.8139, 0.71], ["Tb", 0.6554, 0.8765, 0.8725], ["O", 0.8135, 0.1454, 0.6406], ["Tb", 0.7005, 0.5448, 0.6657], ["O", 0.6404, 0.3683, 0.6998], ["O", 0.505, 0.5192, 0.9585], ["O", 0.9771, 0.4519, 0.6376], ["Tb", 0.739, 0.3629, 0.8095], ["Tb", 0.3069, 0.4787, 0.9304], ["Tb", 0.1466, 0.9958, 0.6595], ["O", 0.9586, 0.4433, 0.9045], ["Tb", 0.1961, 0.054, 0.933], ["O", 0.3596, 0.3132, 0.9118], ["O", 0.2922, 0.4694, 0.773], ["O", 0.1212, 0.9181, 0.828], ["Tb", 0.4501, 0.399, 0.7764], ["Tb", 0.5816, 0.7326, 0.7224], ["O", 0.8566, 0.621, 0.8142], ["O", 0.7241, 0.7225, 0.8846], ["O", 0.0411, 0.2678, 0.7434], ["O", 0.9971, 0.7516, 0.9075], ["Tb", 0.4173, 0.7011, 0.79], ["O", 0.5558, 0.8552, 0.6881], ["O", 0.3563, 0.1785, 0.9627], ["O", 0.8184, 0.2311, 0.7846], ["O", 0.518, 0.5258, 0.6399], ["O", 0.8918, 0.6049, 0.6951], ["O", 0.2165, 0.5902, 0.8152], ["O", 0.161, 0.3279, 0.9588], ["Tb", 0.531, 0.3528, 0.9394], ["O", 0.1896, 0.8395, 0.6379], ["O", 0.1027, 0.2566, 0.8391], ["O", 0.6469, 0.3873, 0.7702], ["O", 0.1602, 0.8324, 0.6932], ["La", 0.3945, 0.2466, 0.7018], ["O", 0.4376, 0.5408, 0.8492], ["Tb", 0.6478, 0.198, 0.6693], ["Tb", 0.3547, 0.0634, 0.8117], ["La", 0.2214, 0.8145, 0.742], ["O", 0.5831, 0.1376, 0.8219], ["O", 0.3272, 0.1676, 0.6424], ["Tb", 0.0921, 0.7036, 0.8135], ["O", 0.3361, 0.6922, 0.6395], ["O", 0.9968, 0.9828, 0.958], ["O", 0.4475, 0.0751, 0.6932], ["O", 0.5114, 0.8379, 0.8362], ["O", 0.6814, 0.3519, 0.9075], ["O", 0.326, 0.2092, 0.7479], ["O", 0.8838, 0.6658, 0.6385], ["La", 0.574, 0.1658, 0.8732], ["Tb", 0.703, 0.0247, 0.8109], ["O", 0.1249, 0.0713, 0.7014], ["Tb", 0.3489, 0.5313, 0.6628], ["Tb", 0.1001, 0.1004, 0.7484], ["O", 0.1319, 0.6978, 0.8595], ["O", 0.8409, 0.9564, 0.7222]]}, "definitions": "The barrier for holes is the channel's valence edge less the insulator's, and that for electrons is the insulator's conduction edge less the channel's. By our own rule, the glass's valence edge passes over one filled level for every 20 anions, which in oxides usually puts it 0.2 to 0.7 eV under the highest, and with nitrogen can put it further. Its conduction edge passes over up to as many empty levels that are spread over fewer than ten atoms.", "run_times": ["r²SCAN and HSE06 on the channel's crystal in our DFT code (4 atoms): 11 s on 16 vCPUs (Intel Xeon).", "melt, quench and vibrations of the glass with PET-MAD, 6 runs (100 atoms): 1,936 to 3,171 s each on 4 vCPUs (AMD EPYC).", "r²SCAN relaxation of the glass in our DFT code, 6 runs (100 atoms): 165 to 871 s each on 16 vCPUs (AMD EPYC, Intel Xeon).", "levels of the glass in our DFT code, once with HSE06 and twice with dielectric-dependent PBE0, 6 runs (100 atoms): 283 to 722 s each on 16 vCPUs (AMD EPYC, Intel Xeon).", "melt and quench of the insulator on the channel with PET-MAD, 10 runs (277 atoms): 1,294 to 1,531 s each on 16 vCPUs (AMD EPYC).", "r²SCAN relaxation of the stack in our DFT code, 10 runs (367 atoms): 445 to 1,188 s each on 16 vCPUs (AMD EPYC, Intel Xeon)."]}